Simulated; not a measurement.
{"formula": "TiCo5", "space_group": "Cmmm", "property": "orbital make-up of the electronic states", "method": {"name": "r²SCAN, with Löwdin's projections of the states", "program": "our DFT code", "known_error": "In our tests on 61 crystals, our DFT code and VASP agreed within 0.05 eV on a centre and 1 point on a share nine times in ten, but another choice of orbitals often changes a share by 10 to 60% of itself, and typically moves a centre by 0.1 eV, or by 0.3 for an early metal's d and 0.7 for a metal's p."}, "notes": ["Our DFT code projects the states on free atoms' orbitals, made orthogonal by Löwdin's method, and our own script averages over energy, so counts and shares are approximate.", "A shell's centre is the mean energy of the middle 80% of its filled states, over all its element's atoms, and its marks are the means around their 10% and 90% points. Its count includes its share of the bonds, so a formally empty shell has one too.", "Energies are from the Fermi level, and states are counted down to −12 eV, or −17 for Ti 3d. A shell may have gaps between its marks, so its centre is a mean and needn't be a level. Weight in a distant band can pull a mark far out, and the centre too.", "Densities of states are of both spins, and are converged to about 5%, except beside narrow peaks and in dips. Those at the Fermi level are averaged over about 0.1 eV, so beside a steep edge they take in its tail.", "The rest of the states lies in shells that aren't named, such as most elements' outer s, or in no orbital, as between the atoms. Most metals' empty p shells aren't projected on, so their neighbours' counts and shares take in part of that weight.", "The remaining notes are on the crystal's structure and ground state.", "r²SCAN puts the magnetic metals Cr, Fe and Co too low in energy beside many of their compounds, so one that has been made can seem unstable, most of all where that element is among its competing phases.", "r²SCAN can give a metal moments that are too large, or that the real one lacks, and can choose the wrong order."], "values": {"filled_shells": {"Ti 3d": {"electrons_per_atom": 3.0, "centre_eV": -2.64, "lower_mark_eV": -4.7, "upper_mark_eV": -0.7}, "Co 3d": {"electrons_per_atom": 7.8, "centre_eV": -2.66, "lower_mark_eV": -4.6, "upper_mark_eV": -0.9}}, "states_at_the_fermi_level_per_eV_per_atom": 0.64, "mean_states_per_eV_per_atom_in_ranges_from_the_fermi_level": {"−1.5 to 0 eV": 1.1, "−0.3 to 0 eV": 0.73, "0 to 0.3 eV": 0.59, "0 to 1.5 eV": 1.07}, "shares_at_the_fermi_level_percent": {"Co 3d": 76, "Ti 3d": 12, "the rest": 12}, "states_at_the_fermi_level_per_eV_per_atom_of_its_element": {"Ti 3d": 0.46, "Co 3d": 0.58}}, "structure": {"cell": {"a": 3.483, "b": 10.996, "c": 3.575}, "sites": [["Ti", "2a", 0, 0, 0], ["Co", "2c", 0.5, 0, 0.5], ["Co", "4i", 0, 0.3259, 0], ["Co", "4j", 0, 0.1739, 0.5]], "relaxed_in": "r²SCAN", "starting_structure": "a calculated one from the Alexandria database"}, "ground_state": {"method": "r²SCAN", "program": "our DFT code", "energy_above_hull_meV_per_atom": 39, "magnetic_order": "ferrimagnetic"}, "notes_on_the_results": {"notes": ["Within 1.5 eV of the Fermi level the density of states, per eV and atom and averaged over about 0.1 eV, is highest (1.67) at the lower end of that range. Within 1.5 eV of the Fermi level it is lowest (0.58) at +0.15 eV."]}, "run_times": {"this_property": ["Our DFT code, r²SCAN single point with density of states (6 atoms, 1,210 k-points, 7,200-point k-mesh for the density of states, spin-polarised): 62 s on 16 vCPUs (AMD EPYC)."]}}